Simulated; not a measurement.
{"series": "Capture at the levels of Ca_Al–Li_Al in wurtzite AlN", "what_changes": "the charge", "about": "These values are gathered from the members' own records, and the series may have further members that aren't given here. A pair of members is compared in the methods that have both. The methods disagree on it if two put it in opposite orders, each by more than any stated margin, and it's otherwise too close to tell if one is within that margin. Signs are counted likewise. A percentage is null where the mean size is within the margin. Agreement between methods doesn't show that they're right.", "quantities": [{"quantity": "the level above the valence band, in eV", "methods_and_checks": ["DFT, in supercells of 120 to 224 sites, with the screened hybrid HSE06, r²SCAN with 1/ε∞ of exact exchange (DD-r²SCAN), the middle-range hybrid HISS and plain r²SCAN. Each has its own band edges and its own curves, along the line between the two charges' minima. A small v is a vacancy. HSE06's levels passed their lab check, missing 55 measured ones, mostly in Si, Ge and GaN, by 0.13 eV on average (10% of the gap), while HISS's and r²SCAN's failed it. HSE06's differences within a host missed by 0.14 eV, nearly their own mean size, its only three in oxides were about 0.4 eV too shallow, and no gate oxide or silicon nitride was checked."], "members": [{"member": "(+2/+1)", "note": "Its own record has further notes. It's outside the gap in r²SCAN. The search for starts, in HSE06 or r²SCAN, met a state well under its own lowest Ca_Al–Li_Al(+2), at this charge or another, in which the host had rearranged further or another defect had formed. That state wasn't taken as a start. The search for starts, in HSE06 or r²SCAN, met a state well under its own lowest Ca_Al–Li_Al(+1), at this charge or another, in which the host had rearranged further or another defect had formed. That state wasn't taken as a start.", "HSE06": 0.1, "DD-r²SCAN": 0.64, "HISS": 0.57, "r²SCAN": -0.34}, {"member": "(+1/0)", "note": "Its own record has further notes. The search for starts, in HSE06 or r²SCAN, met a state well under its own lowest Ca_Al–Li_Al(+1), at this charge or another, in which the host had rearranged further or another defect had formed. That state wasn't taken as a start.", "HSE06": 0.59, "DD-r²SCAN": 1.12, "HISS": 1.03, "r²SCAN": 0.17}, {"member": "(-1/-2)", "note": "-1 is never the stable charge. Its own record has further notes.", "HSE06": 1.62, "DD-r²SCAN": 2.17, "HISS": 2.11, "r²SCAN": 1.14}, {"member": "(-2/-3)", "note": "Its own record has further notes.", "HSE06": 2.58, "DD-r²SCAN": 3.15, "HISS": 3.08, "r²SCAN": 2.12}], "agreement": {"margin": 0.03, "all methods": {"on_each_pair's_order": {"agree": 6, "disagree": 0}}, "DD-r²SCAN against HSE06": {"on_each_member's_sign": {"agree": 4, "disagree": 0}, "on_each_pair's_order": {"agree": 6, "disagree": 0}, "mean_difference": 0.547, "mean_absolute_difference_as_percent_of_the_mean_size": 44.8, "mean_absolute_difference_in_changes_between_members_as_percent_of_their_mean_size": 1.5}, "HISS against HSE06": {"on_each_member's_sign": {"agree": 4, "disagree": 0}, "on_each_pair's_order": {"agree": 6, "disagree": 0}, "mean_difference": 0.475, "mean_absolute_difference_as_percent_of_the_mean_size": 38.9, "mean_absolute_difference_in_changes_between_members_as_percent_of_their_mean_size": 2.4}, "r²SCAN against HSE06": {"on_each_pair's_order": {"agree": 6, "disagree": 0}, "mean_difference": -0.45, "mean_absolute_difference_as_percent_of_the_mean_size": 36.8, "mean_absolute_difference_in_changes_between_members_as_percent_of_their_mean_size": 2.4}}}, {"quantity": "the mean of the two charges' relaxation energies, in eV", "methods_and_checks": ["DFT, in supercells of 120 to 224 sites, with the screened hybrid HSE06, r²SCAN with 1/ε∞ of exact exchange (DD-r²SCAN), the middle-range hybrid HISS and plain r²SCAN. Each has its own band edges and its own curves, along the line between the two charges' minima. A small v is a vacancy. These missed their lab check: 20 in HSE06, mostly in GaN, were too large by 0.17 eV on average (53% of their mean), as an offset and not a factor, though changes within a host were good to 28%."], "members": [{"member": "(+2/+1)", "note": "Its own record has further notes.", "HSE06": 0.76, "DD-r²SCAN": 0.9, "HISS": 0.97, "r²SCAN": 0.43}, {"member": "(+1/0)", "note": "Its own record has further notes.", "HSE06": 0.71, "DD-r²SCAN": 0.82, "HISS": 0.89, "r²SCAN": 0.47}, {"member": "(-1/-2)", "note": "-1 is never the stable charge. Its own record has further notes.", "HSE06": 0.8, "DD-r²SCAN": 0.93, "r²SCAN": 0.56}, {"member": "(-2/-3)", "note": "Its own record has further notes.", "HSE06": 0.84, "DD-r²SCAN": 0.96, "HISS": 1.04, "r²SCAN": 0.7}]}, {"quantity": "the classical barrier to capturing a hole, in eV, where the level is in the gap and the curves give one under 2.5", "methods_and_checks": ["DFT, in supercells of 120 to 224 sites, with the screened hybrid HSE06, r²SCAN with 1/ε∞ of exact exchange (DD-r²SCAN), the middle-range hybrid HISS and plain r²SCAN. Each has its own band edges and its own curves, along the line between the two charges' minima. A small v is a vacancy. These missed their lab check: half of 16 in HSE06 were 0.12 to 2.3 eV where the measured activation energy is under 0.09, so a high one doesn't show that the real capture is slow."], "members": [{"member": "(+2/+1)", "note": "Its own record has further notes.", "DD-r²SCAN": 0.02, "HISS": 0.04}, {"member": "(+1/0)", "note": "Its own record has further notes. HSE06's, DD-r²SCAN's and HISS's rest on an extended curve.", "HSE06": 0.0, "DD-r²SCAN": 0.05, "HISS": 0.01, "r²SCAN": 0.03}, {"member": "(-1/-2)", "note": "-1 is never the stable charge. Its own record has further notes. HSE06's is 0.2 to 0.5, by where the extension begins. DD-r²SCAN's and HISS's rest on an extended curve. In HSE06 the range of the hole's barrier includes an extension from a point at which two orbitals seem to mix, which tends to be too high."}, {"member": "(-2/-3)", "note": "Its own record has further notes. HSE06's is 1.1 to 2.2, by where the extension begins. DD-r²SCAN's and HISS's rest on an extended curve. In HSE06 the range of the hole's barrier includes an extension from a point at which two orbitals seem to mix, which tends to be too high."}]}]}